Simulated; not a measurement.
{"material": "Pnma NiSi(001) on Pm-3n Nb₃Ge(100)", "family": "joints between two conductors", "design": {"substrate": "Nb3Ge", "film": "NiSi", "fit": 1}, "method": "One abrupt interface between two stoichiometric slabs in vacuum, at 0 K, with the film strained to the substrate. Indices are on the axes of each space group's standard setting. Each crystal was relaxed beforehand in r²SCAN+rVV10 in VASP. The learned potential PET-MAD ranked its faces and endings, and with D3 chose the arrangement, and but for magnetic metals and some other magnets set the film's thinning and inner displacements and each slab's far face, which DFT holds as they are. r²SCAN+rVV10 in our DFT code (PAW, 480 eV, dipole correction) relaxed up to 6 Å on each side of the interface, and the same atoms of each slab alone, for up to three pairs of endings. The values are those of the pair with the highest work of separation less the cost of its two cuts, which is the potential's less what the bare slabs gain in DFT.", "check_against_measurements": {"summary": "The works were compared with published values for 30 pairs. The 6 pairs of solid elements, whose values rest on estimated surface energies, were 0.27 J/m² off (root mean square), but the 24 of a metal on a carbide, nitride or boride, mostly measured as liquid drops and then raised by 28% (the median by which the solid metals' calculated surface energies exceed their liquids' measured surface tensions), were 1.3 J/m² too high on average, and their differences hardly beat predicting none (1.15 against 1.26 J/m²). The work functions of 41 faces, nearly all of elements, were 0.31 eV off, and 0.11 eV too low on average. Works between other compounds, and the distance, are unchecked. About a fifth of the library was added after this comparison: most of its magnets, ordered alloys and semimetals, every crystal of over 24 atoms, and those with Pr, Nd or a noble gas.", "properties": {"work of separation": {"bar": "missed, with an error in a change of 1.18 J/m², against a bar of 0.45 and 1.44 for predicting no change", "least_change_taken_as_resolved": "1.45 J/m²"}, "contact potential": {"bar": "missed, with an error in a change of 0.41 eV, against a bar of 0.30 and 0.82 for predicting no change", "least_change_taken_as_resolved": "0.45 eV"}}}, "warnings": ["Nothing tests how far the two crystals would react in time, or whether this interface could be grown. Other faces, endings or oxygen contents can give very different values."], "caution": "Some of these results are doubtful; see the notes after them.", "substrate": {"formula": "Nb3Ge", "space_group": "Pm-3n", "lattice_lengths_A": [5.134, 5.134, 5.134], "face": "(100)", "cells_in_the_ending": 1, "outer_planes_before_relaxing": "Nb, Nb₂Ge at 1.3 Å, Nb at 2.6 Å", "on_the_relaxed_bare_face": "each element's outermost atom lies at a depth of 0.0 Å for Nb and 1.2 Å for Ge", "bare_work_function_eV": 3.67}, "film": {"formula": "NiSi", "space_group": "Pnma", "lattice_lengths_A": [5.109, 3.329, 5.567], "face": "(001)", "cells_in_the_ending": 1, "outer_planes_before_relaxing": "Si, Ni at 0.6 Å, Ni at 1.3 Å, Si at 1.9 Å", "on_the_relaxed_bare_face": "each element's outermost atom lies at a depth of 0.0 Å for Si and 0.6 Å for Ni", "note": "The lattice lengths are the unstrained crystal's, and the bare levels the strained film's.", "bare_work_function_eV": 4.51}, "fit": "3 cells of NiSi(001) on 2 of Nb₃Ge(100), with [100] along [010], in 52.7 Å² and 100 atoms; the film is strained by +2.8% and +0.5% in the plane and −2.5% along its normal", "values": {"work_of_separation_J_per_m2": 4.2, "shortest_distance_across_A": 2.46, "contact_potential_eV": 0.84}, "standard_errors": {}, "definitions": {"work_of_separation_J_per_m2": "The energy to part the interface into two relaxed slabs, with the film still strained.", "shortest_distance_across_A": "The shortest distance between an atom of the substrate and one of the film.", "contact_potential_eV": "The film's work function less the substrate's, on the bare faces that join."}, "search": ["the learned potential PET-MAD, with D3's dispersion, relaxed 32 placings of 2 pairs of endings, and has a work of separation of 4.49 J/m² for this one", "Nb₃Ge ends, before relaxing and in one cell of its face, in Nb, Nb₂Ge at 1.3 Å, Nb at 2.6 Å", "NiSi ends, before relaxing and in one cell of its face, in Si, Ni at 0.6 Å, Ni at 1.3 Å, Si at 1.9 Å"], "other_endings": ["in the same DFT with Nb₃Ge ending in Nb₂Ge, Nb at 1.3 Å, Nb₂Ge at 2.6 Å, which ranks 0.39 J/m² behind: contact potential +0.50 eV and work of separation 3.82 J/m², with a bare work function of 4.01 eV for Nb₃Ge and Ni–Ge nearest across (its joined cell's furthest atom, of Si, moved 0.60 Å)"], "bonding": "shortest distance across 2.46 Å (Si–Ge, the film's atom first); contacts within 1.17 times their covalent radii and 0.7 Å of both atoms' shortest: Si–Ge 3.8 per nm² at 2.46–2.53 Å, Ni–Ge 3.8 per nm² at 2.46–2.81 Å, Ni–Nb 28.5 per nm² at 2.51–3.19 Å, Si–Nb 28.5 per nm² at 2.58–3.11 Å", "structure": {"cell_A": [[5.134, 0.0, 0.0], [0.0, 10.267, 0.0], [0.0, 0.0, 38.4]], "symbols": "Nb Nb Ge Nb Nb Nb Ge Nb Nb Nb Ge Nb Nb Nb Ge Nb Nb Nb Ge Nb Nb Nb Ge Nb Nb Nb Ge Nb Nb Nb Ge Nb Nb Nb Ge Nb Nb Nb Ge Nb Si Ni Ni Si Si Ni Ni Si Si Ni Ni Si Si Ni Ni Si Si Ni Ni Si Si Ni Ni Si Si Ni Ni Si Si Ni Ni Si Si Ni Ni Si Si Ni Ni Si Si Ni Ni Si Si Ni Ni Si Si Ni Ni Si Si Ni Ni Si Si Ni Ni Si", "substrate_atoms": 40, "positions_from_the_learned_potential_A": [[1.24, 10.26, 7.01], [3.9, 0.0, 7.02], [2.57, 2.57, 7.0], [0.0, 2.57, 7.99], [2.57, 1.28, 9.43], [2.57, 3.85, 9.43], [0.0, 10.27, 9.5], [5.13, 2.57, 10.68], [1.28, 0.0, 11.99], [3.85, 0.0, 11.99], [2.57, 2.57, 11.99], [5.13, 2.56, 13.27], [2.55, 1.28, 14.55], [2.58, 3.86, 14.52], [0.0, 10.27, 14.56], [5.12, 2.56, 15.89], [1.18, 0.0, 17.28], [3.79, 10.24, 17.04], [2.55, 2.61, 16.91], [4.94, 2.52, 18.57], [1.24, 5.13, 7.01], [3.9, 5.14, 7.02], [2.57, 7.71, 7.0], [0.0, 7.7, 7.99], [2.57, 6.41, 9.43], [2.57, 8.99, 9.43], [0.0, 5.13, 9.5], [5.13, 7.7, 10.68], [1.28, 5.13, 11.99], [3.85, 5.13, 11.99], [2.57, 7.7, 11.99], [0.0, 7.71, 13.27], [2.6, 6.42, 14.53], [2.56, 8.99, 14.56], [5.13, 5.13, 14.52], [0.03, 7.71, 15.92], [1.32, 5.17, 17.0], [3.94, 5.12, 17.14], [2.63, 7.62, 16.94], [5.11, 7.77, 18.62], [4.51, 1.45, 31.4], [0.83, 10.0, 31.15], [3.44, 10.0, 30.5], [1.9, 1.45, 30.1], [0.05, 10.0, 28.99], [3.6, 1.45, 28.54], [1.06, 1.45, 27.86], [2.66, 10.0, 27.33], [4.49, 1.45, 26.37], [0.97, 10.0, 25.84], [3.53, 10.0, 25.16], [1.92, 1.45, 24.63], [0.07, 9.95, 23.69], [3.65, 1.41, 23.19], [1.09, 1.35, 22.51], [2.69, 10.02, 21.88], [4.51, 1.6, 21.1], [1.1, 10.17, 20.28], [3.77, 0.07, 19.69], [2.28, 1.66, 19.24], [4.51, 4.87, 31.4], [0.83, 3.16, 31.15], [3.44, 3.16, 30.5], [1.9, 4.87, 30.1], [0.05, 3.16, 28.99], [3.6, 4.87, 28.54], [1.06, 4.87, 27.86], [2.66, 3.16, 27.33], [4.49, 4.87, 26.37], [0.97, 3.16, 25.84], [3.53, 3.16, 25.16], [1.92, 4.87, 24.63], [0.09, 3.16, 23.64], [3.57, 5.01, 23.01], [1.01, 4.88, 22.5], [2.57, 3.15, 22.26], [3.96, 4.31, 20.64], [0.94, 3.15, 20.73], [2.51, 3.87, 18.99], [0.76, 5.26, 19.56], [4.51, 8.29, 31.4], [0.83, 6.58, 31.15], [3.44, 6.58, 30.5], [1.9, 8.29, 30.1], [0.05, 6.58, 28.99], [3.6, 8.29, 28.54], [1.06, 8.29, 27.86], [2.66, 6.58, 27.33], [4.49, 8.29, 26.37], [0.97, 6.58, 25.84], [3.53, 6.58, 25.16], [1.92, 8.29, 24.63], [0.11, 6.61, 23.65], [3.59, 8.19, 23.01], [1.09, 8.36, 22.44], [2.34, 6.58, 21.59], [4.59, 8.69, 20.96], [4.67, 6.45, 21.2], [2.73, 6.4, 19.3], [2.45, 8.63, 19.16]], "relaxed_positions_A": [[1.24, 10.26, 7.01], [3.9, 0.0, 7.02], [2.57, 2.57, 7.0], [0.0, 2.57, 7.99], [2.57, 1.28, 9.43], [2.57, 3.85, 9.43], [0.0, 10.27, 9.5], [5.13, 2.57, 10.68], [1.28, 0.0, 11.99], [3.85, 0.0, 11.99], [2.57, 2.57, 11.99], [5.12, 2.56, 13.28], [2.55, 1.28, 14.55], [2.57, 3.87, 14.53], [-0.0, 10.27, 14.58], [5.13, 2.56, 15.91], [1.19, 0.01, 17.27], [3.79, 10.28, 17.08], [2.56, 2.63, 16.92], [4.92, 2.59, 18.59], [1.24, 5.13, 7.01], [3.9, 5.14, 7.02], [2.57, 7.71, 7.0], [0.0, 7.7, 7.99], [2.57, 6.41, 9.43], [2.57, 8.99, 9.43], [0.0, 5.13, 9.5], [5.13, 7.7, 10.68], [1.28, 5.13, 11.99], [3.85, 5.13, 11.99], [2.57, 7.7, 11.99], [0.01, 7.72, 13.28], [2.6, 6.42, 14.53], [2.56, 9.0, 14.54], [5.13, 5.14, 14.54], [0.03, 7.72, 15.94], [1.33, 5.19, 17.02], [3.94, 5.12, 17.17], [2.64, 7.64, 16.93], [5.11, 7.78, 18.65], [4.48, 1.41, 31.5], [0.8, 9.96, 31.24], [3.42, 9.96, 30.6], [1.88, 1.41, 30.2], [0.02, 9.96, 29.09], [3.57, 1.41, 28.64], [1.03, 1.41, 27.96], [2.64, 9.96, 27.43], [4.46, 1.41, 26.46], [0.94, 9.96, 25.94], [3.51, 9.96, 25.25], [1.9, 1.41, 24.73], [0.05, 9.93, 23.77], [3.62, 1.37, 23.25], [1.06, 1.35, 22.59], [2.64, 9.97, 21.92], [4.51, 1.56, 21.15], [1.07, 10.17, 20.28], [3.72, 0.04, 19.77], [2.26, 1.65, 19.23], [4.48, 4.83, 31.5], [0.8, 3.12, 31.24], [3.42, 3.12, 30.6], [1.88, 4.83, 30.2], [0.02, 3.12, 29.09], [3.57, 4.83, 28.64], [1.03, 4.83, 27.96], [2.64, 3.12, 27.43], [4.46, 4.83, 26.46], [0.94, 3.12, 25.94], [3.51, 3.12, 25.25], [1.9, 4.83, 24.73], [0.05, 3.11, 23.75], [3.54, 4.99, 23.08], [0.98, 4.8, 22.62], [2.57, 3.12, 22.28], [3.97, 4.31, 20.69], [0.93, 3.11, 20.77], [2.49, 3.87, 19.05], [0.73, 5.27, 19.54], [4.48, 8.25, 31.5], [0.8, 6.54, 31.24], [3.42, 6.54, 30.6], [1.88, 8.25, 30.2], [0.02, 6.54, 29.09], [3.57, 8.25, 28.64], [1.03, 8.25, 27.96], [2.64, 6.54, 27.43], [4.46, 8.25, 26.46], [0.94, 6.54, 25.94], [3.51, 6.54, 25.25], [1.9, 8.25, 24.73], [0.09, 6.55, 23.74], [3.56, 8.14, 23.07], [1.04, 8.29, 22.54], [2.3, 6.53, 21.69], [4.58, 8.66, 21.02], [4.72, 6.42, 21.26], [2.74, 6.38, 19.43], [2.43, 8.62, 19.17]], "largest_force_eV_per_A": 0.053}, "notes_on_the_results": {"warnings": ["The joined cell has rearranged, moving an atom of Ni in NiSi by 1.6 Å, and another search could end elsewhere."]}, "run_times": ["structure search with the learned potential PET-MAD and D3 (100 atoms): 267 s on 16 vCPUs (AMD EPYC).", "r²SCAN+rVV10 relaxation of a slab in our DFT code, 5 runs (40 to 100 atoms): 36 to 396 s each on 16 vCPUs (AMD EPYC, Intel Xeon).", "r²SCAN+rVV10 single point of a slab in our DFT code, 5 runs (40 to 100 atoms): 24 to 204 s each on 16 vCPUs (AMD EPYC, Intel Xeon)."]}